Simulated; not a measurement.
{"formula": "Na2CaNiF6", "space_group": "P2_1/c", "property": "magnetic ordering temperature, exchange couplings and magnons", "method": {"name": "r²SCAN+U (U = 2.4 eV on Ni) fit to collinear orders' energies, with a classical Monte Carlo", "program": "The DFT code and UppASD 6.0.2", "known_error": "On oxides and fluorides with a U it was mostly too low, and came within a quarter of the measured ordering temperature for 7 of 9 in our first test but only 1 of 11 in a second, where it gave 0.1 to 2 times the measured one, and it was far too high for a ferromagnetic iodide."}, "notes": ["These values belong to the calculated collinear order, which may well not be the real one, and another order would have others.", "The couplings are from the energies of collinear orders, with the relaxed crystal held. 17 runs were made, in cells of up to 40 atoms. The k-meshes have 16 to 36 points.", "The model leaves out anisotropy, which can hold a collinear order against a small gain.", "The Curie–Weiss temperature is much rougher than an ordering temperature, and can have the wrong sign where couplings compete.", "A coupling's neighbours are the number of such pairs that an atom of its first site has, on average.", "With the same couplings, quantum spins S would have mean-field and Curie–Weiss temperatures (S + 1)/S times as large as these classical ones.", "With a U the couplings and magnons may still be too strong. Classical spins order too low, which can hide that in the temperature.", "The remaining notes are on the crystal's structure and ground state.", "In our tests on five chlorides and bromides, the gap in r²SCAN with a U was up to 1.5 eV too narrow. We have tested no fluoride, whose gap may be several eV too narrow.", "r²SCAN+U can choose the wrong magnetic order, or give one to a crystal that really has none."], "caution": "Some of these results are doubtful; see the notes after them.", "structure": {"cell": {"a": 5.512, "b": 5.77, "c": 9.649, "beta": 124.21}, "sites": [["Na", "4e", 0.2673, 0.061, 0.7482], ["Ca", "2a", 0, 0, 0], ["Ni", "2d", 0.5, 0, 0.5], ["F", "4e", 0.1401, 0.0592, 0.2656], ["F", "4e", 0.2664, 0.6819, 0.0618], ["F", "4e", 0.3963, 0.2082, 0.0713]], "relaxed_in": "r²SCAN+U (U = 2.4 eV on Ni)", "starting_structure": "a calculated one from the Alexandria database"}, "values": {"curie_temperature_K": null, "mean_field_temperature_K": null, "curie_weiss_temperature_K": -0.12, "model_keeps_the_order": false, "magnon_bandwidth_meV": null, "mean_spins_with_what_they_induce_μB": {"Ni": 2.0}, "chief_couplings": [{"pair": "Ni–Ni", "distance_Å": 5.51, "neighbours": 2, "J_meV": 0.0}, {"pair": "Ni–Ni", "distance_Å": 5.62, "neighbours": 4, "J_meV": 0.01}, {"pair": "Ni–Ni", "distance_Å": 5.66, "neighbours": 4, "J_meV": 0.01}, {"pair": "Ni–Ni", "distance_Å": 5.77, "neighbours": 2, "J_meV": 0.01}, {"pair": "Ni–Ni", "distance_Å": 7.98, "neighbours": 2, "J_meV": -0.04}, {"pair": "Ni–Ni", "distance_Å": 7.98, "neighbours": 2, "J_meV": -0.01}]}, "ground_state": {"method": "r²SCAN+U", "program": "dft", "energy_above_hull_meV_per_atom": 42, "magnetic_order": "ferromagnetic", "kind_of_order_is_decided_in_this_method": false}, "notes_on_the_results": {"notes": ["They are fitted to E = −Σ J e·e over pairs of unit vectors, so a positive J favours parallel spins. There are 6 couplings, out to 8.0 Å, which take in those of longer bonds. The fit has no separate term for one bond within that reach, at 7.98 Å, so its coupling is either missing or taken in by others. The fit misses the energies by 0.00 meV per spin, where those energies span 0.12 meV per spin. One of the orders lies 0.07 meV per spin below the calculated order.", "All of one atom's couplings add up to: Ni −0.03 meV.", "Cooled in UppASD, the model ends in another collinear order, 0.07 meV per spin below this order. In that state the Ni–Ni pairs at 5.62 Å that are parallel in this order have a mean cosine of −1.00, and the Ni–Ni pairs at 7.98 Å that are parallel in this order have a mean cosine of −1.00.", "In a classical Monte Carlo (UppASD) the cooled state orders at 0.27 K, against 0.43 K in mean field. Since that state isn't the collinear order that was calculated, neither of its temperatures is given as a value.", "The remaining notes are on the crystal's structure and ground state.", "The magnetic order is undecided, since the lowest states are too close to rank with confidence."]}, "run_times": {"this_property": ["r²SCAN+U single point, 16 runs (spin-polarised): from 6 s (20 atoms, 36 k-points) to 32 s (40 atoms, 16 k-points) on 16 vCPUs, summing to 5.8 min.", "r²SCAN+U single point (20 atoms, 36 k-points, spin-polarised): 30 s on 4 vCPUs (Intel Xeon).", "UppASD, classical Heisenberg Monte Carlo temperature scan with the model's ground state (2 spins and 16 couplings per cell, supercells of some thousands of spins): 23 s on 16 vCPUs (AMD EPYC).", "Together these used 1.7 vCPU-hours."]}}